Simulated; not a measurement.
{"formula": "IrAgZn2", "space_group": "P4/mmm", "property": "Bader charges", "method": {"name": "r²SCAN, with Bader's analysis of the density", "program": "our DFT code", "known_error": "In our tests on over 100 crystals, our DFT code's and VASP's mean charges of an element differed by 0.01 e in the median, and by about 0.3 e at most, in perchlorates, where our DFT code's match a calculation with all the electrons."}, "notes": ["A Bader charge is not an oxidation state: in a salt it's usually smaller, and in an alloy it also counts how the atoms share the space.", "Our own script averages the atoms' charges, and gives any maximum of the density on a bond between two like atoms of a non-metal or metalloid to those atoms.", "Electrons between the atoms, as in an electride, count as an atom's unless the density has a maximum there.", "The values leave out spin–orbit coupling."], "structure": {"cell": {"a": 2.99, "c": 6.501}, "sites": [["Ir", "1a", 0, 0, 0], ["Ag", "1b", 0, 0, 0.5], ["Zn", "2h", 0.5, 0.5, 0.2289]], "relaxed_in": "r²SCAN", "starting_structure": "a calculated one from the Alexandria database"}, "values": {"mean_charges_e": {"Ir": -0.78, "Ag": -0.18, "Zn": 0.48}, "mean_basin_volumes_Å3": {"Ir": 18.4, "Ag": 17.4, "Zn": 11.2}}, "ground_state": {"method": "r²SCAN", "program": "our DFT code", "energy_above_hull_meV_per_atom": 61, "magnetic_order": "none"}, "run_times": {"this_property": ["Our DFT code, r²SCAN single point with Bader charges (4 atoms, 3,388 k-points): 20 s on 4 vCPUs (AMD EPYC)."]}}